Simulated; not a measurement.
{"formula": "BaYZn3GaO7", "space_group": "P6_3mc", "property": "surface energy and band edges", "of": {"face": "(1 0 -1 0)", "termination": "half a plane of O, with BaYZn at 0.86 Å beneath it as cut"}, "method": {"name": "r²SCAN on a slab, with HSE06 for the band edges that are marked so", "program": "dft", "known_error": "In our tests on ten faces, ionisation energies were on average 0.4 eV off in HSE06 and 0.8 in r²SCAN, and up to 1.1 and 1.7 too low (MgO), and seven faces' affinities 0.3 and 0.4 eV off on average, and up to 0.9 and 1.2; the surface energy is untested."}, "notes": ["The band edges are the crystal's own, and leave out the face's states in the gap.", "The cut leaves half of one plane on each side, and a face that ends in a whole plane can have very different values.", "The cut breaks 6.1 Ba–O (3.18 Å), 6.1 Zn–O (1.92 Å) and 3.1 Y–O (2.30 Å) bonds per nm², besides 6.1 Ba–O (3.51 Å) contacts, for the two new faces together.", "The slab is bare and stoichiometric. A learned potential (PET-OMat) chose its cut and starting positions, from which r²SCAN relaxed it, with its middle held. A reconstruction may have been missed.", "The remaining notes are on the crystal's structure and ground state.", "The gap in r²SCAN is typically 20 to 30% too narrow, by our tests."], "values": {"surface_energy_J_per_m2": 1.23, "ionisation_energy_eV": 5.51, "electron_affinity_eV": 2.65, "ionisation_energy_hse06_eV": 6.31, "electron_affinity_hse06_eV": 2.29, "gap_at_face_eV": 1.76, "filled_surface_states_above_valence_top_eV": 0.78, "empty_surface_states_below_conduction_bottom_eV": 0.31, "tensile_surface_stress_averaged_over_directions_N_per_m": 0.1, "outer_atoms_move_out_from_slab_middle_A": {"O": -0.24}}, "structure": {"cell": {"a": 6.336, "c": 10.304}, "sites": [["Ba", "2b", "1/3", "2/3", 0], ["Y", "2b", "1/3", "2/3", 0.3488], ["Zn", "6c", 0.1708, 0.8292, 0.6643], ["Ga", "2a", 0, 0, 0.4137], ["O", "2a", 0, 0, 0.2326], ["O", "6c", 0.1588, 0.8412, 0.4719], ["O", "6c", 0.4929, 0.5071, 0.2144]], "relaxed_in": "r²SCAN", "starting_structure": "a calculated one from the Materials Project", "slab": {"atoms": 78, "thickness_A": 16.5, "surface_cell": {"a": 6.34, "b": 10.3, "gamma": 90.0}}}, "ground_state": {"method": "r²SCAN", "program": "dft", "energy_above_hull_meV_per_atom": 0, "magnetic_order": "none"}, "run_times": {"this_property": ["The learned potential PET-OMat, first guess at the structure, which DFT may not use (26 atoms): 9 s on 4 vCPUs (Intel Xeon).", "The learned potential PET-OMat, screening and relaxations of candidate slabs, 6 runs: from 3.7 min (at most 128 atoms, 1 face) to 14 min (at most 128 atoms, 9 faces) on 16 vCPUs (AMD EPYC), summing to 41 min.", "r²SCAN single point, 18 runs: from 23 s (52 atoms, 8 k-points, cell with vacuum) to 15 min (130 atoms, 45 k-points, cell with vacuum) on 16 vCPUs (AMD EPYC), summing to 58 min.", "r²SCAN single point, 6 runs: from 13 s (26 atoms, 48 k-points) to 52 s (26 atoms, 56 k-points) on 4 vCPUs (AMD EPYC), summing to 3.3 min.", "r²SCAN relaxation in a fixed cell, 4 runs (cell with vacuum): from 21 s (52 atoms, 6 k-points, 6 steps) to 2.6 min (156 atoms, 4 k-points, 9 steps) on 16 vCPUs (AMD EPYC), summing to 4.9 min.", "r²SCAN single point with band energies, 2 runs (cell with vacuum): 83 s (78 atoms, 8 k-points, bands at 14 k-points) and 3.7 min (156 atoms, 4 k-points, bands at 12 k-points) on 16 vCPUs (AMD EPYC).", "r²SCAN single point with band energies, 2 runs (26 atoms, bands at 1 k-point): 16 s (32 k-points) and 18 s (48 k-points) on 4 vCPUs (AMD EPYC).", "HSE06 single point (26 atoms, 48 k-points): 39 s on 16 vCPUs (AMD EPYC).", "HSE06 single point, 2 runs (4 k-points, cell with vacuum): 56 s (52 atoms) and 4.8 min (104 atoms) on 16 vCPUs (AMD EPYC).", "Together these used 31 vCPU-hours.", "These runs were for 7 cuts of its faces together."]}}